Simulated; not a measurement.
{"formula": "Ti5In4Al", "space_group": "P4/mmm", "property": "magnetic moments under pressure", "method": {"name": "r²SCAN, from cells of slightly less and more volume with the shape and atoms relaxed, at 0 K", "program": "dft", "known_error": "In our tests of r²SCAN on three strongly magnetic metals, the net moment's fall with pressure was within 12% of the measured one in two of them, but three times too small in YFe₂, and in 29 crystals whose d ln m/d ln V was 1 or more, another meta-GGA found no magnetic order in half, and typically differed by a factor of two in the rest."}, "notes": ["The remaining notes are on the crystal's structure and ground state.", "r²SCAN can give a metal moments that are too large, or that the real one lacks, and can choose the wrong order."], "caution": "The crystal's structure or ground state is in some doubt; see the notes after the results.", "values": {"log_moment_slope_with_log_volume": 2.63, "hydrostatic_bulk_modulus_GPa": 99.8}, "structure": {"cell": {"a": 2.943, "c": 21.397}, "sites": [["Ti", "1a", 0, 0, 0], ["Ti", "2g", 0, 0, 0.2051], ["Ti", "2g", 0, 0, 0.4116], ["In", "2h", 0.5, 0.5, 0.1024], ["In", "2h", 0.5, 0.5, 0.3081], ["Al", "1d", 0.5, 0.5, 0.5]], "relaxed_in": "r²SCAN", "starting_structure": "a calculated one from the Alexandria database"}, "ground_state": {"method": "r²SCAN", "program": "dft", "energy_above_hull_meV_per_atom": 5, "magnetic_order": "antiferromagnetic", "kind_of_order_is_decided_in_this_method": false}, "notes_on_the_results": {"notes": ["With 2% less and more volume (steps of 0.02 in ln V), and the shape and atoms relaxed, in the same magnetic order, the pressure changes by +2.07 and −1.92 GPa, which is a bulk modulus of 99.8 GPa. Each 1% of volume changes a by 0.30% and c by 0.39%.", "The integral of the spin density's size, which is 0.33 μB per atom, changes by −5.98% when squeezed and by +4.53% when stretched, so d ln m/d ln V is 2.63.", "The remaining notes are on the crystal's structure and ground state.", "The magnetic order is undecided, since the lowest states are too close to rank with confidence.", "In its magnetic order, a distortion strains the crystal by up to 0.5%, which is averaged out in the structure that is given."]}, "run_times": {"this_property": ["r²SCAN relaxation in a fixed cell, 8 runs (20 atoms, 252 k-points, spin-polarised): from 57 s (1 step) to 1.9 min (3 steps) on 16 vCPUs (AMD EPYC), summing to 13 min."]}}